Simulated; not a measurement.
{"series": "Permittivity and gap: rutile TiO₂ with n times 1 Be for Ti and 2 interstitial H, in the lowest arrangement found, stress-free", "what_changes": "the share", "about": "These values are gathered from the members' own records, and the series may have further members that aren't given here. A pair of members is compared in the methods that have both. The methods disagree on it if two put it in opposite orders, each by more than any stated margin, and it's otherwise too close to tell if one is within that margin. Signs are counted likewise. A percentage is null where the mean size is within the margin. Agreement between methods doesn't show that they're right.", "quantities": [{"quantity": "1000 over the mean static permittivity", "methods_and_checks": [{"for": ["n = 0"], "about": "DFT in VASP at 0 K, in small ordered cells, from structures that the learned potential PET-MAD proposed. Each functional has its own relaxations. A ferroelectric cell's permittivity is that of one frozen domain. So a dopant or strain that makes it more polar can lower it here, and yet raise it at room temperature, by bringing the Curie point nearer. No such permittivity has a check against measurements. Of the checks against measurements that bear on such cells, r²SCAN+rVV10 passed 1 and missed 2, as the members' records say. Undoped rutile TiO₂ is much too soft here. Its permittivity in r²SCAN+rVV10 is about 270 along a and 440 along c, against a measured 90 and 167 at room temperature, and 115 and 251 at 4 K (Samara and Peercy). So it probably turns polar too readily with strain or dopants. In PBEsol even the stress-free crystal distorts, by its vibration at (½, ½, ¼), which the real one doesn't."}, {"for": ["n = 1 in 16 formula units, Ti₁₅BeH₂O₃₂", "n = 1 in 8 formula units, Ti₇BeH₂O₁₆"], "about": "DFT in VASP at 0 K, in small ordered cells, from structures that the learned potential PET-MAD proposed. Each functional has its own relaxations. A ferroelectric cell's permittivity is that of one frozen domain. So a dopant or strain that makes it more polar can lower it here, and yet raise it at room temperature, by bringing the Curie point nearer. No such permittivity has a check against measurements. Of the checks against measurements that bear on such cells, r²SCAN+rVV10 passed 1 and missed 3, as the members' records say. It missed the check of changes with doping and alloying. A doped cell is one arrangement in one shape of cell, either of which can decide the sign of a change. Undoped rutile TiO₂ is much too soft here. Its permittivity in r²SCAN+rVV10 is about 270 along a and 440 along c, against a measured 90 and 167 at room temperature, and 115 and 251 at 4 K (Samara and Peercy). So it probably turns polar too readily with strain or dopants. In PBEsol even the stress-free crystal distorts, by its vibration at (½, ½, ¼), which the real one doesn't."}], "members": [{"member": "n = 0", "note": "Its own record lists a doubt.", "r²SCAN+rVV10": 3.1, "PBEsol": 2.1, "LDA": 4.1}, {"member": "n = 1 in 16 formula units, Ti₁₅BeH₂O₃₂", "note": "By formal charges, its ions' shifts give a polarisation in µC/cm² of 14.8 in r²SCAN+rVV10, 15.2 in PBEsol and 15.5 in the LDA. Its own record lists a doubt.", "r²SCAN+rVV10": 7.8, "PBEsol": 5.8, "LDA": 8.8}, {"member": "n = 1 in 8 formula units, Ti₇BeH₂O₁₆", "note": "By formal charges, its ions' shifts give a polarisation in µC/cm² of 16.4 in r²SCAN+rVV10, 15.6 in PBEsol and 16.9 in the LDA. Its own record lists a doubt.", "r²SCAN+rVV10": 18.7, "PBEsol": 16.9, "LDA": 17.9}], "agreement": {"margin": 0.4, "all methods": {"on_each_member's_sign": {"agree": 3, "disagree": 0}, "on_each_pair's_order": {"agree": 3, "disagree": 0}}, "PBEsol against r²SCAN+rVV10": {"on_each_member's_sign": {"agree": 3, "disagree": 0}, "on_each_pair's_order": {"agree": 3, "disagree": 0}, "mean_difference": -1.6, "mean_absolute_difference_as_percent_of_the_mean_size": 16.2, "mean_absolute_difference_in_changes_between_members_as_percent_of_their_mean_size": 6.4}, "LDA against r²SCAN+rVV10": {"on_each_member's_sign": {"agree": 3, "disagree": 0}, "on_each_pair's_order": {"agree": 3, "disagree": 0}, "mean_difference": 0.4, "mean_absolute_difference_as_percent_of_the_mean_size": 9.5, "mean_absolute_difference_in_changes_between_members_as_percent_of_their_mean_size": 11.5}}}, {"quantity": "the permittivity between fields of ±1 MV/cm along the most polarisable axis", "methods_and_checks": [{"for": ["n = 0"], "about": "DFT in VASP at 0 K, in small ordered cells, from structures that the learned potential PET-MAD proposed. Each functional has its own relaxations. Of the checks against measurements that bear on such cells, r²SCAN+rVV10 passed none and missed 1, as the members' records say."}, {"for": ["n = 1 in 16 formula units, Ti₁₅BeH₂O₃₂", "n = 1 in 8 formula units, Ti₇BeH₂O₁₆"], "about": "DFT in VASP at 0 K, in small ordered cells, from structures that the learned potential PET-MAD proposed. Each functional has its own relaxations. Of the checks against measurements that bear on such cells, r²SCAN+rVV10 passed none and missed 1, as the members' records say. A doped cell is one arrangement in one shape of cell, either of which can decide the sign of a change."}], "members": [{"member": "n = 0", "note": "Its own record lists a doubt.", "r²SCAN+rVV10": 304.0, "PBEsol": 415.0, "LDA": 272.0}, {"member": "n = 1 in 16 formula units, Ti₁₅BeH₂O₃₂", "note": "Its own record lists a doubt.", "r²SCAN+rVV10": 170.0, "PBEsol": 219.0, "LDA": 153.0}, {"member": "n = 1 in 8 formula units, Ti₇BeH₂O₁₆", "note": "Its own record lists a doubt.", "r²SCAN+rVV10": 63.9, "PBEsol": 71.1, "LDA": 65.6}], "agreement": {"margin": 8.2, "all methods": {"on_each_member's_sign": {"agree": 3, "disagree": 0}, "on_each_pair's_order": {"agree": 3, "disagree": 0}}, "PBEsol against r²SCAN+rVV10": {"on_each_member's_sign": {"agree": 3, "disagree": 0}, "on_each_pair's_order": {"agree": 3, "disagree": 0}, "mean_difference": 55.7, "mean_absolute_difference_as_percent_of_the_mean_size": 31.1, "mean_absolute_difference_in_changes_between_members_as_percent_of_their_mean_size": 43.2}, "LDA against r²SCAN+rVV10": {"on_each_member's_sign": {"agree": 3, "disagree": 0}, "on_each_pair's_order": {"agree": 3, "disagree": 0}, "mean_difference": -15.8, "mean_absolute_difference_as_percent_of_the_mean_size": 9.4, "mean_absolute_difference_in_changes_between_members_as_percent_of_their_mean_size": 14.0}}}, {"quantity": "the gap, in eV", "methods_and_checks": [{"for": ["n = 0"], "about": "DFT in VASP at 0 K, in small ordered cells, from structures that the learned potential PET-MAD proposed. Each functional has its own relaxations, but for the hybrids and any G₀W₀, which are on the r²SCAN+rVV10 structures. Of the checks against measurements that bear on such cells, HSE06 passed 1 and missed none, as the members' records say."}, {"for": ["n = 1 in 16 formula units, Ti₁₅BeH₂O₃₂", "n = 1 in 8 formula units, Ti₇BeH₂O₁₆"], "about": "DFT in VASP at 0 K, in small ordered cells, from structures that the learned potential PET-MAD proposed. Each functional has its own relaxations, but for the hybrids and any G₀W₀, which are on the r²SCAN+rVV10 structures. Of the checks against measurements that bear on such cells, HSE06 passed 1 and missed none, as the members' records say. A doped cell is one arrangement in one shape of cell, either of which can decide the sign of a change."}], "members": [{"member": "n = 0", "note": "Its own record lists a doubt.", "r²SCAN+rVV10": 2.21, "PBEsol": 1.87, "LDA": 1.84, "HSE06": 3.4, "dielectric-dependent hybrid": 3.0, "G₀W₀": 3.56}, {"member": "n = 1 in 16 formula units, Ti₁₅BeH₂O₃₂", "note": "Its own record lists a doubt.", "r²SCAN+rVV10": 2.36, "PBEsol": 2.0, "LDA": 1.96, "HSE06": 3.56, "dielectric-dependent hybrid": 3.29}, {"member": "n = 1 in 8 formula units, Ti₇BeH₂O₁₆", "note": "Its own record lists a doubt.", "r²SCAN+rVV10": 2.66, "PBEsol": 2.27, "LDA": 2.23, "HSE06": 3.91, "dielectric-dependent hybrid": 3.78}], "agreement": {"margin": 0.02, "all methods": {"on_each_member's_sign": {"agree": 3, "disagree": 0}, "on_each_pair's_order": {"agree": 3, "disagree": 0}}, "PBEsol against r²SCAN+rVV10": {"on_each_member's_sign": {"agree": 3, "disagree": 0}, "on_each_pair's_order": {"agree": 3, "disagree": 0}, "mean_difference": -0.363, "mean_absolute_difference_as_percent_of_the_mean_size": 15.1, "mean_absolute_difference_in_changes_between_members_as_percent_of_their_mean_size": 11.1}, "LDA against r²SCAN+rVV10": {"on_each_member's_sign": {"agree": 3, "disagree": 0}, "on_each_pair's_order": {"agree": 3, "disagree": 0}, "mean_difference": -0.4, "mean_absolute_difference_as_percent_of_the_mean_size": 16.6, "mean_absolute_difference_in_changes_between_members_as_percent_of_their_mean_size": 13.3}, "HSE06 against r²SCAN+rVV10": {"on_each_member's_sign": {"agree": 3, "disagree": 0}, "on_each_pair's_order": {"agree": 3, "disagree": 0}, "mean_difference": 1.21, "mean_absolute_difference_as_percent_of_the_mean_size": 50.3, "mean_absolute_difference_in_changes_between_members_as_percent_of_their_mean_size": 13.3}, "dielectric-dependent hybrid against r²SCAN+rVV10": {"on_each_member's_sign": {"agree": 3, "disagree": 0}, "on_each_pair's_order": {"agree": 3, "disagree": 0}, "mean_difference": 0.947, "mean_absolute_difference_as_percent_of_the_mean_size": 39.3, "mean_absolute_difference_in_changes_between_members_as_percent_of_their_mean_size": 73.3}}}]}